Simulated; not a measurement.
{"formula": "KGd2CuS4", "space_group": "Cmcm", "property": "band gap and magnetic moments under pressure", "method": {"name": "r²SCAN, from cells of slightly less and more volume with the shape and atoms relaxed, at 0 K", "program": "dft", "known_error": "In our tests of r²SCAN on nine mostly stiff crystals without moments, the gap's dE/d ln V was on average 1.0 eV from the measured one and its dE/dP 7 meV per GPa, though a soft crystal's error per GPa can be many times that, and those tests say nothing of a magnet's slopes."}, "notes": ["The remaining notes are on the crystal's structure and ground state.", "The gap in r²SCAN is typically 20 to 30% too narrow, by our tests.", "r²SCAN can choose the wrong magnetic order, or give one to a crystal that really has none."], "values": {"gap_slope_with_pressure_meV_per_GPa": -33.8, "gap_slope_with_log_volume_eV": 1.87, "least_direct_gap_slope_with_log_volume_eV": 1.53, "log_moment_slope_with_log_volume": 0.01, "hydrostatic_bulk_modulus_GPa": 55.3}, "structure": {"cell": {"a": 3.986, "b": 13.591, "c": 13.768}, "sites": [["K", "4c", 0, 0.1078, 0.25], ["Gd", "8f", 0, 0.3655, 0.0623], ["Cu", "4c", 0, 0.8366, 0.25], ["S", "4a", 0, 0, 0], ["S", "4c", 0, 0.4293, 0.25], ["S", "8f", 0, 0.263, 0.6127]], "relaxed_in": "r²SCAN", "starting_structure": "a calculated one from the Materials Project"}, "ground_state": {"method": "r²SCAN", "program": "dft", "energy_above_hull_meV_per_atom": 0, "band_gap_eV": 1.21, "magnetic_order": "antiferromagnetic"}, "notes_on_the_results": {"notes": ["With 2% less and more volume (steps of 0.02 in ln V), and the shape and atoms relaxed, in the same magnetic order, the pressure changes by +1.16 and −1.06 GPa, which is a bulk modulus of 55.3 GPa. Each 1% of volume changes a by 0.29%, b by 0.41% and c by 0.31%.", "The r²SCAN gap changes by −37 meV when squeezed and by +38 meV when stretched, so dE/d ln V is 1.87 eV and dE/dP is −33.8 meV per GPa.", "The least direct gap changes by −30 meV when squeezed and by +31 meV when stretched, so its dE/d ln V is 1.53 eV and its dE/dP is −27.6 meV per GPa.", "The integral of the spin density's size, which is 1.78 μB per atom, changes by −0.02% when squeezed and by +0.02% when stretched, so d ln m/d ln V is 0.01."]}, "run_times": {"this_property": ["r²SCAN relaxation in a fixed cell, 6 runs (16 atoms, 96 k-points, spin-polarised): from 31 s (2 steps) to 60 s (4 steps) on 16 vCPUs (AMD EPYC), summing to 4.9 min.", "r²SCAN single point with band energies, 3 runs (16 atoms, 96 k-points, bands at 31 k-points, spin-polarised): 36 to 78 s each on 16 vCPUs, summing to 2.5 min.", "Together these used 2.0 vCPU-hours."]}}